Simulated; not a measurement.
{"formula": "YNiGe3", "space_group": "Cmmm", "property": "Raman spectrum", "method": {"name": "harmonic modes at Γ, from force constants by perturbation theory in r²SCAN", "program": "The DFT code, with our own scripts for the modes and their symmetries", "known_error": "In our tests on 8 metals, half of 23 measured Raman lines were met within 2.1%, but three were 13 to 15% off."}, "notes": ["Only a few kinds of bond are examined in naming a mode's motion, so it may also stretch others.", "The lines' areas aren't calculated.", "The k-points can move a metal's low modes far: in our tests a denser mesh raised one by half in one metal, and made a large imaginary one real in another."], "caution": "Some of these results are doubtful; see the notes after them.", "structure": {"cell": {"a": 4.073, "b": 21.48, "c": 4.082}, "sites": [["Y", "4i", 0, 0.1685, 0], ["Ni", "4j", 0, 0.39, 0.5], ["Ge", "4i", 0, 0.4428, 0], ["Ge", "4j", 0, 0.0574, 0.5], ["Ge", "4j", 0, 0.2837, 0.5]], "relaxed_in": "r²SCAN", "starting_structure": "a calculated one from the Materials Project"}, "values": {"lines_allowed_by_symmetry": 15, "strongest_line_cm-1": null, "strongest_line_percent_of_area": null, "strongest_line_efficiency_1e-9_per_cm_per_sr": null, "total_efficiency_1e-9_per_cm_per_sr": null, "lines": [{"frequency_cm-1": 28, "symmetry": "B3g", "kinetic_energy_and_motion": "Ge 88%"}, {"frequency_cm-1": 56, "symmetry": "B3g", "kinetic_energy_and_motion": "Ge 78%, Y 17%"}, {"frequency_cm-1": 57, "symmetry": "B1g", "kinetic_energy_and_motion": "Ge 93%"}, {"frequency_cm-1": 86, "symmetry": "B1g", "kinetic_energy_and_motion": "Ge 45%, Ni 45%"}, {"frequency_cm-1": 88, "symmetry": "B3g", "kinetic_energy_and_motion": "Ge 62%, Ni 38%"}, {"frequency_cm-1": 128, "symmetry": "B1g", "kinetic_energy_and_motion": "Y 80%, Ge 18%"}, {"frequency_cm-1": 131, "symmetry": "Ag", "kinetic_energy_and_motion": "Y 97%"}, {"frequency_cm-1": 159, "symmetry": "B3g", "kinetic_energy_and_motion": "Y 77%, Ge 23%"}, {"frequency_cm-1": 180, "symmetry": "Ag", "kinetic_energy_and_motion": "Ni 52%, Ge 48%"}, {"frequency_cm-1": 228, "symmetry": "B1g", "kinetic_energy_and_motion": "Ge 93%"}, {"frequency_cm-1": 266, "symmetry": "B3g", "kinetic_energy_and_motion": "Ge 50%, Ni 49%; stretches Ni–Ge"}, {"frequency_cm-1": 266, "symmetry": "Ag", "kinetic_energy_and_motion": "Ge 100%"}, {"frequency_cm-1": 271, "symmetry": "B1g", "kinetic_energy_and_motion": "Ge 50%, Ni 49%; stretches Ni–Ge"}, {"frequency_cm-1": 275, "symmetry": "Ag", "kinetic_energy_and_motion": "Ge 97%"}, {"frequency_cm-1": 310, "symmetry": "Ag", "kinetic_energy_and_motion": "Ge 53%, Ni 47%; stretches Ni–Ge"}], "optical_modes_by_where_symmetry_allows_them": {"Raman": "5Ag + 5B1g + 5B3g", "infrared": "4B1u + 4B2u + 4B3u"}}, "ground_state": {"method": "r²SCAN", "program": "dft", "energy_above_hull_meV_per_atom": 0, "magnetic_order": "none"}, "notes_on_the_results": {"notes": ["In r²SCAN the crystal has no gap, so any laser would be in resonance.", "A separate calculation of its harmonic spectrum, by frozen waves, found no imaginary mode at its own wavevectors."]}, "run_times": {"this_property": ["r²SCAN DFPT Γ-point phonons with their ground state (10 atoms, 560 k-points): 35 min on 16 vCPUs (AMD EPYC)."]}}